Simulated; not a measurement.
{"formula": "CuCl", "space_group": "F-43m", "property": "the electronic and static permittivities, Born charges and optical vibrations at Γ", "method": {"name": "a repeat of the dielectric response, starting from the crystal as relaxed in r²SCAN", "program": "VASP 6.6.1; our DFT code", "the_first_calculation_was_run_in": "r²SCAN", "as_run": ["The electronic permittivity wasn't repeated. In r²SCAN the least direct gap is only 0.97 eV, and under 1 eV VASP's response needs more k-points than we give it time for. The ions' part of the permittivity wasn't repeated."], "the_first_calculation_in_general": "Perturbation theory gives the electronic permittivity and, except in most magnets, the Born charges. Where it can't take the ground state's functional, another stands in. Harmonic vibrations give the ions' part. Against measurements, r²SCAN's electronic permittivity was typically 5% off (HSE06's 2%), at worst 31% high or 66% low, and the top frequency 3%. Across 120 crystals, r²SCAN's static permittivity was typically 4% off below 20, and 21% above. Our DFT code gives the electrons' response and force constants. A repeat uses VASP. Our own scripts take slopes where runs give only forces or Berry phases, impose symmetry and sum rules, find the modes, and apply Gonze and Lee's formulas."}, "caution": "Some of these results are doubtful; see the notes after them.", "values": {"lowest_optical_vibration_at_Γ_in_cm⁻¹": 153, "highest_vibration_at_Γ_without_the_longitudinal_shift_in_cm⁻¹": 153}, "structure": {"cell": {"a": 5.357}, "sites": [["Cu", "4a", 0, 0, 0], ["Cl", "4c", 0.25, 0.25, 0.25]], "relaxed_in": "r²SCAN", "starting_structure": "a measured one from the Crystallography Open Database"}, "notes_on_the_results": {"notes": ["The electronic permittivity wasn't repeated. In r²SCAN the least direct gap is only 0.97 eV, and under 1 eV VASP's response needs more k-points than we give it time for. The ions' part of the permittivity wasn't repeated.", "The Born charges weren't repeated either, so only the lowest and highest transverse frequencies count as repeated.", "VASP calculated the vibrations at Γ from displacements in r²SCAN, for the crystal as our DFT code relaxed it.", "Optical vibrations at Γ in cm⁻¹: 153 (×3). Its kinetic energy is 64% Cl and 36% Cu. In a polar crystal these are the transverse frequencies."]}, "run_times": {"this_calculation": ["Our DFT code, r²SCAN DFPT Γ-point phonons with their ground state (2 atoms, 8×8×8 k-mesh): 19 s on 4 vCPUs (Intel Xeon)."]}}